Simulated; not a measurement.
{"subject": "A step of wet etching: the In–As bond of In(OH)₂(H₂O)–AsH₂, attacked in water by OH⁻, with 6 further water molecules", "context": "The cluster is a free molecule that stands for one site of InAs, with no lattice to hold it. A metal starts with at most four neighbours here, fewer than it has in many solids, and so may react far more easily than its film. Its levels include its uptake of water, which is taken to be fast, so they aren't like for like with a nonmetal's. It can take up only the case's own few waters, which it shares with any second metal, so it may still have too few. The etchant is met in TMAH, KOH and ammonia baths. Clusters and etchants are crossed systematically, so this needn't be a workable etch, and one step's rate isn't a film's etch rate.", "cluster_smiles": "[OH][In:1]([OH])(<-[OH2])[AsH2:2]", "etchant_smiles": "[OH-:3]", "numbered_atoms": "1 is the centre, 2 leaves it, and 3 or an atom like it attacks. Protons on N, O, S and halogens are free to move, so the names are of the starting forms.", "total_charge": -1, "method": {"search": "A learned potential (OrbMol-v2), with a correction for the solvent that we fitted to DFT, searched at random for the complexes, intermediates and saddles, with protons passing directly or by way of the other molecules. It kept only paths on which the named etchant breaks the named bond, though a water may bind the centre too, and which leave the cluster's other bonds whole. So an attack by another of the molecules, on another bond or on a capping group may be faster. Most of that search ran on a quicker network that we taught to copy the potential, which then refined the lowest. A second search tried more of the waters on each metal, and other ways of sharing them and their protons, at the minima and saddles of the likelier paths, and a third did so again at those that then seemed to decide the barrier. DFT converged those that seemed clearly lower, and ωB97M-V chose among them. B3LYP-D4 binds each of a metal's ligands about 10 kJ/mol more weakly than ωB97M-V. That, and its liking for H₃O⁺, were then allowed for in choosing those forms, the paths and the side wells. All structures are closed shells, so no path by way of radicals, or of the solid's own electrons and holes, was searched.", "structures_and_vibrations": "B3LYP-D4 in PySCF, in a C-PCM continuum of water with SMD's radii (but at least 2 Å for metals), then converged the lowest candidates, followed each saddle downhill to both its ends by relaxations in short steps, and gave the vibrations, by differences of its forces. Its basis is def2-SVP on H to F, and def2-TZVP on heavier atoms without the main groups' f functions, with diffuse functions on N, chalcogens and halogens. Every structure, vibration and energy here is from DFT or beyond. ", "energies": "Final energies are single points by PySCF, in the def2-TZVPD basis with density fitting, in SMD's continuum of water at 25 °C, with SMD18's radii for Br and I and at least 2 Å for each metal. Elements past Kr have def2's scalar-relativistic core potentials, and there is no other relativity, no spin–orbit coupling and no counterpoise correction. The second continuum is C-PCM, with 1.2 times the van der Waals radii (1.32 Å for H, and at least 2.4 Å for metals) and no surface tensions. The values in a vacuum are on the same structures. There most ions with two or more negative charges don't bind their last electrons, which only the basis holds in. CCSD(T) is a composite estimate of its basis limit in a vacuum, with ωB97M-V's solvation energy added: Hartree–Fock in quadruple zeta, MP2's correlation extrapolated from triple and quadruple zeta (both by PySCF), and Psi4's DLPNO-CCSD(T) less its local MP2 in triple zeta, with its normal cut-offs, but for a tight one on pairs and looser ones on triples. The bases are jun-cc-pV(n+d)Z for H, B to F and Al to Cl, cc-pwCVnZ for the d block, and aug-cc-pwCVnZ less its highest diffuse shell for the heavier p block, with core potentials from Cu on. The d block's outer cores and the heavier p block's d shells are correlated, and other cores are frozen. On 14 small reactions of ours, the local approximation was 0.014 eV (0.6% of their mean size) from canonical CCSD(T) on average, and at most 0.04 eV (3%), and bound every complex a little too weakly.", "charges_and_bond_orders": "Charges, Wiberg's bond orders (both in intrinsic atomic orbitals) and frontier levels are ωB97M-V's in SMD. Atoms are numbered by their lines in that point's own structure, and angles are in degrees.", "free_energies": "A free energy adds to each method's energy the zero-point and thermal terms of a rigid rotor and harmonic oscillator, with Grimme's free-rotor entropy for soft modes, at 1 mol/L. Each state is the lowest arrangement that was found for it, with no symmetry number or entropy of conformers, so values are for one bond. Changes of conformer and of hydrogen bonds, the moves of protons away from an intermediate's centre or within the reactants' and products' complexes, and a metal's uptake of water are all taken to be fast.", "barriers_and_rates": "The barrier is the largest rise in free energy along the path, from the separate reactants, their complex, or any intermediate that is reached before that rise's top. B3LYP-D4, with estimated thermal terms, judges which minima off the path are so reached. But where such a minimum seemed deep enough to raise the barrier, and its way in lay within about 30 kJ/mol of that top, ωB97M-V at 25 °C settles it for all methods. Every method's barrier is along the path that is lowest by ωB97M-V, which needn't be its own lowest. Rates are Eyring's, with no tunnelling or recrossing. The continuum is that of pure water at 25 °C at every temperature, which is a rough stand-in for a hot or concentrated bath, and its own entropy is counted in the energy. Bringing molecules together costs a gas's entropy here, so a barrier from the separate reactants probably grows too fast with temperature, by roughly 15 kJ/mol in 100 K, and these rates give no reliable activation energy."}, "known_errors": "These calculations missed their check against measurements, in every method. On 31 measured rates of molecules in water, ωB97M-V's barriers are 13 kJ/mol (17%) off on average, which is over a hundredfold in rate. It orders 49 of 53 clearly different pairs of molecules' rates rightly, but its differences are about as far off as the measured ones are large. Against 19 etch rates of Si, Ge and their compounds, each taken as one site's barrier, it's 27 kJ/mol (30%) off, and orders only 16 of 21 clear pairs rightly, so it doesn't predict selectivities. Its 22 activation energies are 30 kJ/mol (51%) too low on average. No molecule tested an oxidation, fluoride's attack on Si, or any bond of Si or Ge but Si–O, and nothing tested HfO₂, ZrO₂, a low-k film or any III–V compound but AlN. For metals, ωB97M-V's barriers are 15 kJ/mol (29%) too low on average for eight exchanges on dissolved Al and Ga. Against nine etch rates of metals' oxides they are 44 (54%) too low, and order only 8 of 14 clear pairs rightly. Water's own path also runs in such a bath, so a barrier above water's doesn't mean that this etchant slows the step. In our own tests, three new searches in place of the one, with an earlier and less thorough way of following them up, moved 102 barriers by 4 kJ/mol (6%) on average, 13 of them by over 10, and by at most 26. Converging and vibrating the structures again in a triple-zeta basis on every atom moved 21 smaller cases' barriers by 1.2 kJ/mol (1.4%) on average, and by at most 4. The forces leave out the grid's response. Adding it, on a finer grid, moved 34 structures' free energies by 0.3 kJ/mol on average (0.4% of a typical barrier), and by at most 3.", "separate_reactants": {"about": "The zero of every level is the cluster alone at 1 mol/L, and the etchant together with its waters at 1 mol/L, each in the continuum. Its metal has taken up no more water there, so the other levels include any that it then binds. The etchant's waters are arranged as in a further search, for forms with fewer hydrogen bonds, whose softer vibrations lower the free energy. ", "cluster": {"centre": "In2", "centre's_charge": 1.33, "centre's_neighbours": [{"atoms": "In2–As5", "group": "AsH₂, which leaves", "length_ang": 2.59, "bond_order": 0.94, "charge": -0.16}, {"atoms": "In2–O1", "group": "OH", "length_ang": 2.078, "bond_order": 0.55, "charge": -1.02, "hydrogen_bonds_accepted": 0, "angle_from_the_leaving_atom": 128}, {"atoms": "In2–O3", "group": "OH₂", "length_ang": 2.346, "bond_order": 0.23, "charge": -0.73, "hydrogen_bonds_accepted": 0, "angle_from_the_leaving_atom": 106}, {"atoms": "In2–O4", "group": "OH", "length_ang": 2.08, "bond_order": 0.55, "charge": -1.02, "hydrogen_bonds_accepted": 0, "angle_from_the_leaving_atom": 128}], "highest_filled_eV": -8.872, "lowest_empty_eV": 0.272}, "etchant_with_its_waters": {"molecules": "OH⁻ + 6 H₂O", "highest_filled_eV": -10.06}}, "mechanism": "hydrolysis, in which the metal's uptake of water isn't counted as a step of its own", "lowest_path_found": [{"point": "the reactants' complex", "molecules": "AsInH₅O₃⁻ + 7 H₂O", "free_energy_at_25_C_kJ_per_mol": {"ωB97M-V": -38.8, "PBE0-D3(BJ)": -44.0, "r²SCAN-D4": -46.6, "LC-ωPBE-D3(BJ)": -35.5, "ωB97M-V in C-PCM": -62.8}, "energy_without_thermal_terms_by_ωB97M-V_kJ_per_mol": -131.2, "centre": "In2", "centre's_charge": 1.3, "centre's_neighbours": [{"atoms": "In2–As5", "group": "AsH₂, which leaves", "length_ang": 2.6, "bond_order": 0.93, "charge": -0.18}, {"atoms": "In2–O1", "group": "OH", "length_ang": 2.127, "bond_order": 0.46, "charge": -0.91, "hydrogen_bonds_accepted": 2, "angle_from_the_leaving_atom": 117}, {"atoms": "In2–O3", "group": "OH", "length_ang": 2.128, "bond_order": 0.45, "charge": -0.9, "hydrogen_bonds_accepted": 2, "angle_from_the_leaving_atom": 120}, {"atoms": "In2–O8", "group": "OH", "length_ang": 2.118, "bond_order": 0.47, "charge": -0.9, "hydrogen_bonds_accepted": 2, "angle_from_the_leaving_atom": 119}]}, {"point": "saddle 1", "what": "Between the two ends of its descents, In2–As5 breaks.", "unstable_mode_per_cm": "70i", "that_mode_mostly_changes": ["In2–As5"], "free_energy_at_25_C_kJ_per_mol": {"ωB97M-V": 61.1, "PBE0-D3(BJ)": 64.7, "r²SCAN-D4": 51.9, "LC-ωPBE-D3(BJ)": 64.9, "ωB97M-V in C-PCM": 32.5}, "energy_without_thermal_terms_by_ωB97M-V_kJ_per_mol": -28.1, "centre": "In2", "centre's_charge": 1.49, "centre's_neighbours": [{"atoms": "In2–As5", "group": "AsH₂, which leaves", "length_ang": 3.604, "bond_order": 0.19, "charge": -0.63}, {"atoms": "In2–O1", "group": "OH", "length_ang": 2.098, "bond_order": 0.51, "charge": -0.95, "hydrogen_bonds_accepted": 1, "angle_from_the_leaving_atom": 151}, {"atoms": "In2–O3", "group": "OH", "length_ang": 2.072, "bond_order": 0.58, "charge": -1.0, "hydrogen_bonds_accepted": 0, "angle_from_the_leaving_atom": 75}, {"atoms": "In2–O4", "group": "OH₂", "length_ang": 2.285, "bond_order": 0.27, "charge": -0.76, "hydrogen_bonds_accepted": 0, "angle_from_the_leaving_atom": 65}, {"atoms": "In2–O6", "group": "OH₂", "length_ang": 2.353, "bond_order": 0.24, "charge": -0.75, "hydrogen_bonds_accepted": 0, "angle_from_the_leaving_atom": 119}, {"atoms": "In2–O12", "group": "OH", "length_ang": 2.107, "bond_order": 0.46, "charge": -0.88, "hydrogen_bonds_accepted": 2, "angle_from_the_leaving_atom": 76}]}, {"point": "intermediate 1", "what": "an intermediate with the bond broken, and no new group other than water on the metal", "molecules": "InH₇O₅ + AsH₂⁻ + 5 H₂O", "free_energy_at_25_C_kJ_per_mol": {"ωB97M-V": 52.2, "PBE0-D3(BJ)": 53.2, "r²SCAN-D4": 42.0, "LC-ωPBE-D3(BJ)": 52.9, "ωB97M-V in C-PCM": 23.0}, "energy_without_thermal_terms_by_ωB97M-V_kJ_per_mol": -32.3, "centre": "In2", "centre's_charge": 1.56, "centre's_neighbours": [{"atoms": "In2–As5", "group": "AsH₂, which leaves", "length_ang": 4.428, "bond_order": 0.05, "charge": -0.65}, {"atoms": "In2–O1", "group": "OH", "length_ang": 2.091, "bond_order": 0.49, "charge": -0.91, "hydrogen_bonds_accepted": 2, "angle_from_the_leaving_atom": 56}, {"atoms": "In2–O3", "group": "OH", "length_ang": 2.083, "bond_order": 0.52, "charge": -0.94, "hydrogen_bonds_accepted": 1, "angle_from_the_leaving_atom": 83}, {"atoms": "In2–O4", "group": "OH₂", "length_ang": 2.276, "bond_order": 0.29, "charge": -0.76, "hydrogen_bonds_accepted": 0, "angle_from_the_leaving_atom": 131}, {"atoms": "In2–O6", "group": "OH", "length_ang": 2.074, "bond_order": 0.55, "charge": -0.93, "hydrogen_bonds_accepted": 1, "angle_from_the_leaving_atom": 135}, {"atoms": "In2–O9", "group": "OH₂", "length_ang": 2.295, "bond_order": 0.27, "charge": -0.74, "hydrogen_bonds_accepted": 0, "angle_from_the_leaving_atom": 46}], "imaginary_modes_counted_as_real_per_cm": ["30i", "24i"]}, {"point": "saddle 2", "what": "Between the two ends of its descents, H24 moves from O9 to As5.", "unstable_mode_per_cm": "1252i", "that_mode_mostly_changes": ["O9–H24", "As5–H24"], "free_energy_at_25_C_kJ_per_mol": {"ωB97M-V": 64.4, "PBE0-D3(BJ)": 61.1, "r²SCAN-D4": 43.0, "LC-ωPBE-D3(BJ)": 62.0, "ωB97M-V in C-PCM": 33.6}, "energy_without_thermal_terms_by_ωB97M-V_kJ_per_mol": -9.6, "centre": "In2", "centre's_charge": 1.55, "centre's_neighbours": [{"atoms": "In2–As5", "group": "AsH₃, which leaves", "length_ang": 4.301, "bond_order": 0.04, "charge": -0.37}, {"atoms": "In2–O1", "group": "OH", "length_ang": 2.106, "bond_order": 0.47, "charge": -0.9, "hydrogen_bonds_accepted": 2, "angle_from_the_leaving_atom": 62}, {"atoms": "In2–O3", "group": "OH", "length_ang": 2.095, "bond_order": 0.51, "charge": -0.95, "hydrogen_bonds_accepted": 1, "angle_from_the_leaving_atom": 83}, {"atoms": "In2–O4", "group": "OH₂", "length_ang": 2.307, "bond_order": 0.27, "charge": -0.76, "hydrogen_bonds_accepted": 0, "angle_from_the_leaving_atom": 133}, {"atoms": "In2–O6", "group": "OH", "length_ang": 2.087, "bond_order": 0.53, "charge": -0.93, "hydrogen_bonds_accepted": 1, "angle_from_the_leaving_atom": 137}, {"atoms": "In2–O9", "group": "OH", "length_ang": 2.196, "bond_order": 0.37, "charge": -0.84, "hydrogen_bonds_accepted": 1, "angle_from_the_leaving_atom": 43}], "other_changing_bonds": [{"atoms": "As5–H24", "length_ang": 1.8, "bond_order": 0.56}, {"atoms": "O9–H24", "length_ang": 1.277, "bond_order": 0.37}], "other_imaginary_modes_counted_as_real_per_cm": ["37i"]}, {"point": "the products' complex", "molecules": "InH₄O₄⁻ + AsH₃ + 6 H₂O", "free_energy_at_25_C_kJ_per_mol": {"ωB97M-V": 6.7, "PBE0-D3(BJ)": 13.9, "r²SCAN-D4": 6.7, "LC-ωPBE-D3(BJ)": 2.4, "ωB97M-V in C-PCM": -0.5}, "energy_without_thermal_terms_by_ωB97M-V_kJ_per_mol": -66.4, "centre": "In2", "centre's_charge": 1.57, "centre's_neighbours": [{"atoms": "In2–As5", "group": "AsH₃, which leaves", "length_ang": 4.177, "bond_order": 0, "charge": 0.12}, {"atoms": "In2–O1", "group": "OH", "length_ang": 2.079, "bond_order": 0.55, "charge": -0.94, "hydrogen_bonds_accepted": 1}, {"atoms": "In2–O3", "group": "OH", "length_ang": 2.079, "bond_order": 0.55, "charge": -0.93, "hydrogen_bonds_accepted": 1}, {"atoms": "In2–O4", "group": "OH", "length_ang": 2.083, "bond_order": 0.51, "charge": -0.9, "hydrogen_bonds_accepted": 2}, {"atoms": "In2–O8", "group": "OH", "length_ang": 2.089, "bond_order": 0.51, "charge": -0.89, "hydrogen_bonds_accepted": 2}]}], "barrier": {"at_25_C_kJ_per_mol": {"ωB97M-V": 103.2, "PBE0-D3(BJ)": 108.7, "r²SCAN-D4": 98.5, "LC-ωPBE-D3(BJ)": 100.4, "ωB97M-V in C-PCM": 96.3}, "range_over_the_methods_kJ_per_mol": 12.4, "that_range_as_percent_of_ωB97M-V's_barrier": 12, "by_ωB97M-V_it_runs": "from the reactants' complex to saddle 2", "its_parts_by_ωB97M-V_kJ_per_mol": {"energy_in_a_vacuum": 87.8, "the_continuum": 33.8, "zero_point_energy": -18.5, "thermal_enthalpy": -0.3, "minus_T_times_entropy": 0.4}, "the_same_rise_by_the_structures'_B3LYP-D4_kJ_per_mol": 119.2}, "rates": [{"celsius": 25, "barrier_by_ωB97M-V_kJ_per_mol": 103.2, "log10_of_the_rate_per_second_with_1_mol_per_L_of_etchant": {"ωB97M-V": -5.3, "PBE0-D3(BJ)": -6.2, "r²SCAN-D4": -4.5, "LC-ωPBE-D3(BJ)": -4.8, "ωB97M-V in C-PCM": -4.1}}, {"celsius": 80, "barrier_by_ωB97M-V_kJ_per_mol": 103.2, "log10_of_the_rate_per_second_with_1_mol_per_L_of_etchant": {"ωB97M-V": -2.4, "PBE0-D3(BJ)": -3.2, "r²SCAN-D4": -1.7, "LC-ωPBE-D3(BJ)": -2.0, "ωB97M-V in C-PCM": -1.4}}], "another_path": {"mechanism": "hydrolysis, in which the metal's uptake of water isn't counted as a step of its own", "points": ["the reactants' complex", {"point": "saddle 3", "what": "Between the two ends of its descents, H19 moves from O6 to O10, H25 moves from O9 to As5 and H26 moves from O10 to O9.", "unstable_mode_per_cm": "1116i", "that_mode_mostly_changes": ["O9–H25", "As5–H25"], "free_energy_at_25_C_kJ_per_mol": {"ωB97M-V": 89.5, "PBE0-D3(BJ)": 76.9, "r²SCAN-D4": 64.0, "LC-ωPBE-D3(BJ)": 75.7, "ωB97M-V in C-PCM": 78.2}, "energy_without_thermal_terms_by_ωB97M-V_kJ_per_mol": 12.1, "centre": "In2", "centre's_charge": 1.36, "centre's_neighbours": [{"atoms": "In2–As5", "group": "AsH₃, which leaves", "length_ang": 2.656, "bond_order": 0.64, "charge": -0.02}, {"atoms": "In2–O1", "group": "OH", "length_ang": 2.171, "bond_order": 0.47, "charge": -1.05, "hydrogen_bonds_accepted": 0, "angle_from_the_leaving_atom": 100}, {"atoms": "In2–O3", "group": "OH", "length_ang": 2.142, "bond_order": 0.46, "charge": -0.96, "hydrogen_bonds_accepted": 1, "angle_from_the_leaving_atom": 117}, {"atoms": "In2–O4", "group": "OH", "length_ang": 2.139, "bond_order": 0.46, "charge": -0.96, "hydrogen_bonds_accepted": 1, "angle_from_the_leaving_atom": 117}, {"atoms": "In2–O6", "group": "OH", "length_ang": 2.22, "bond_order": 0.36, "charge": -0.91, "hydrogen_bonds_accepted": 2, "angle_from_the_leaving_atom": 89}], "other_changing_bonds": [{"atoms": "As5–H25", "length_ang": 1.718, "bond_order": 0.6}, {"atoms": "O9–H25", "length_ang": 1.324, "bond_order": 0.33}]}, {"point": "intermediate 2", "what": "an intermediate with the bond whole, and no new group other than water on the metal", "molecules": "AsInH₇O₄⁻ + 6 H₂O", "free_energy_at_25_C_kJ_per_mol": {"ωB97M-V": 14.3, "PBE0-D3(BJ)": 20.9, "r²SCAN-D4": 10.6, "LC-ωPBE-D3(BJ)": 6.2, "ωB97M-V in C-PCM": 6.5}, "energy_without_thermal_terms_by_ωB97M-V_kJ_per_mol": -61.1, "centre": "In2", "centre's_charge": 1.46, "centre's_neighbours": [{"atoms": "In2–As5", "group": "AsH₃, which leaves", "length_ang": 2.95, "bond_order": 0.37, "charge": 0.24}, {"atoms": "In2–O1", "group": "OH", "length_ang": 2.096, "bond_order": 0.52, "charge": -0.95, "hydrogen_bonds_accepted": 1, "angle_from_the_leaving_atom": 88}, {"atoms": "In2–O3", "group": "OH", "length_ang": 2.101, "bond_order": 0.51, "charge": -0.95, "hydrogen_bonds_accepted": 1, "angle_from_the_leaving_atom": 85}, {"atoms": "In2–O4", "group": "OH", "length_ang": 2.142, "bond_order": 0.44, "charge": -0.92, "hydrogen_bonds_accepted": 2, "angle_from_the_leaving_atom": 172}, {"atoms": "In2–O6", "group": "OH", "length_ang": 2.108, "bond_order": 0.47, "charge": -0.89, "hydrogen_bonds_accepted": 2, "angle_from_the_leaving_atom": 82}]}, {"point": "saddle 4", "what": "Between the two ends of its descents, In2–As5 breaks.", "unstable_mode_per_cm": "13i", "that_mode_mostly_changes": ["In2–As5"], "free_energy_at_25_C_kJ_per_mol": {"ωB97M-V": 12.2, "PBE0-D3(BJ)": 21.2, "r²SCAN-D4": 11.9, "LC-ωPBE-D3(BJ)": 8.5, "ωB97M-V in C-PCM": 3.1}, "energy_without_thermal_terms_by_ωB97M-V_kJ_per_mol": -63.8, "note": "By ωB97M-V, with the thermal terms, it lies under a neighbouring minimum, and so is no barrier from that side.", "centre": "In2", "centre's_charge": 1.51, "centre's_neighbours": [{"atoms": "In2–As5", "group": "AsH₃, which leaves", "length_ang": 3.349, "bond_order": 0.2, "charge": 0.19}, {"atoms": "In2–O1", "group": "OH", "length_ang": 2.084, "bond_order": 0.54, "charge": -0.93, "hydrogen_bonds_accepted": 1, "angle_from_the_leaving_atom": 74}, {"atoms": "In2–O3", "group": "OH", "length_ang": 2.113, "bond_order": 0.48, "charge": -0.9, "hydrogen_bonds_accepted": 2, "angle_from_the_leaving_atom": 173}, {"atoms": "In2–O4", "group": "OH", "length_ang": 2.082, "bond_order": 0.53, "charge": -0.95, "hydrogen_bonds_accepted": 1, "angle_from_the_leaving_atom": 81}, {"atoms": "In2–O6", "group": "OH", "length_ang": 2.089, "bond_order": 0.49, "charge": -0.91, "hydrogen_bonds_accepted": 2, "angle_from_the_leaving_atom": 78}], "other_imaginary_modes_counted_as_real_per_cm": ["59i"]}, "the products' complex"], "barrier_at_25_C_kJ_per_mol": {"ωB97M-V": 128.3, "PBE0-D3(BJ)": 120.9, "r²SCAN-D4": 110.6, "LC-ωPBE-D3(BJ)": 111.1, "ωB97M-V in C-PCM": 141.0}}, "net_reaction": {"about": "That bond's reaction with the neutral reagent, between separate molecules in the continuum with no explicit water, each at 1 mol/L but for water, which is pure. Against eight measured equilibria, ωB97M-V's net reactions are 28 kJ/mol (109%) too favourable for the four in which HF replaces a borate's OH, and 6 (47%) off on average for the rest.", "smiles": "O + [OH][In]([OH])(<-[OH2])[AsH2] >> [AsH3] + [OH][In]([OH])([OH])<-[OH2]", "free_energy_at_25_C_kJ_per_mol": {"ωB97M-V": 39.3, "PBE0-D3(BJ)": 50.1, "r²SCAN-D4": 41.3, "LC-ωPBE-D3(BJ)": 35.0, "CCSD(T)": 39.5, "ωB97M-V in C-PCM": 41.1}, "energy_without_thermal_terms_by_ωB97M-V_kJ_per_mol": 62.0}, "starts_in_the_search": 9002, "doubts": ["Some of these results are doubtful; see the notes after them."], "series": ["In(OH)₂(H₂O) bound to an element of group V, in which what changes is the group that leaves", "M(OH)₂(H₂O)–AsH₂, in which what changes is the element M", "In(OH)₂(H₂O)–AsH₂ with each etchant"], "structures_ang": {"the separate cluster": ["O -0.539 2.284 -0.703", "In -0.107 0.570 0.389", "O -0.529 -0.839 -1.438", "O -1.982 0.349 1.265", "As 2.180 -0.184 1.342", "H 0.273 2.638 -1.095", "H -0.407 -1.780 -1.226", "H -1.444 -0.767 -1.762", "H -1.946 -0.334 1.951", "H 2.767 -0.292 -0.064", "H 1.734 -1.646 1.341"], "the reactants' complex": ["O -2.178 1.032 -0.698", "In -0.880 -0.385 -1.608", "O -0.699 -1.850 -0.075", "O -0.286 -1.052 2.393", "As -1.439 -1.117 -4.039", "O 2.133 0.319 2.443", "O -1.561 1.393 1.893", "O 0.958 0.598 -1.235", "O 0.875 2.305 0.867", "O -1.157 3.527 -1.028", "O 1.713 -3.115 -0.268", "O 3.032 -0.653 -0.055", "H -3.099 0.877 -0.955", "H -1.441 -2.472 -0.130", "H -0.569 -1.747 3.004", "H -0.459 -1.406 1.464", "H -0.671 -2.427 -3.878", "H -2.754 -1.756 -3.594", "H 1.329 -0.245 2.514", "H -1.874 1.228 0.962", "H -1.202 0.527 2.186", "H 1.223 1.094 -2.024", "H -0.382 3.429 -0.447", "H 0.017 2.074 1.293", "H 0.917 1.696 0.080", "H 1.799 1.117 1.975", "H -1.592 2.636 -0.961", "H 2.287 -2.319 -0.185", "H 0.803 -2.726 -0.217", "H 2.301 -0.195 -0.554", "H 2.855 -0.386 0.875"], "saddle 1": ["O -1.704 0.783 1.380", "In 0.206 1.178 0.606", "O 0.934 3.006 1.257", "O -0.863 2.031 -1.224", "As 2.354 2.317 -2.053", "O 1.179 0.285 2.554", "O 0.551 -0.814 -2.947", "O -2.744 -1.175 -0.118", "O -2.074 0.003 -2.505", "O -0.462 -2.695 0.510", "O -0.088 -2.014 3.117", "O 0.885 -0.594 -0.310", "H -1.623 0.432 2.279", "H 1.432 3.355 0.498", "H -1.349 1.322 -1.739", "H -0.026 2.226 -1.727", "H 2.769 3.652 -1.420", "H 3.080 1.512 -0.971", "H 1.088 0.886 3.310", "H 0.971 -0.025 -3.325", "H 0.715 -0.724 -1.964", "H -2.071 -1.875 0.019", "H -2.407 -0.431 0.463", "H -1.206 -0.389 -2.763", "H -2.346 -0.492 -1.689", "H 0.105 -1.938 0.160", "H -0.101 -3.506 0.124", "H -0.228 -2.385 2.209", "H 0.459 -2.666 3.580", "H 0.733 -0.568 2.823", "H 1.832 -0.695 -0.133"], "intermediate 1": ["O -0.978 0.005 0.742", "In 0.636 0.701 -0.390", "O 2.500 0.732 0.541", "O 1.032 -1.470 -0.946", "As -0.667 2.519 3.432", "O 0.523 1.231 -2.392", "O -1.025 -2.242 -2.455", "O -2.861 -1.216 -0.666", "O 0.099 2.833 0.270", "O -0.777 -0.156 -4.225", "O 2.387 -0.775 2.740", "O 0.313 -2.259 1.603", "H -1.172 0.655 1.444", "H 2.710 1.641 0.806", "H 0.900 -1.953 -0.092", "H 0.295 -1.803 -1.542", "H 0.343 1.390 3.673", "H -1.821 1.518 3.281", "H 0.314 2.175 -2.460", "H -0.985 -1.556 -3.166", "H -1.747 -1.935 -1.853", "H -2.203 -0.734 -0.084", "H -3.269 -1.882 -0.092", "H -0.147 2.792 1.265", "H 0.843 3.455 0.209", "H -0.268 0.397 -3.558", "H -0.153 -0.326 -4.946", "H 1.948 -0.231 3.413", "H 2.447 -0.178 1.936", "H 1.066 -1.844 2.086", "H -0.283 -1.487 1.426"], "saddle 2": ["O -1.015 -0.061 0.744", "In 0.589 0.766 -0.341", "O 2.483 0.714 0.554", "O 1.021 -1.419 -0.942", "As -0.520 2.654 3.362", "O 0.486 1.211 -2.377", "O -1.011 -2.248 -2.480", "O -2.879 -1.230 -0.723", "O 0.045 2.782 0.340", "O -0.742 -0.169 -4.254", "O 2.382 -0.792 2.741", "O 0.313 -2.279 1.603", "H -1.286 0.568 1.434", "H 2.725 1.612 0.824", "H 0.900 -1.920 -0.098", "H 0.294 -1.760 -1.541", "H 0.455 1.504 3.631", "H -1.708 1.696 3.226", "H 0.291 2.155 -2.477", "H -0.965 -1.568 -3.196", "H -1.746 -1.944 -1.892", "H -2.219 -0.770 -0.123", "H -3.306 -1.898 -0.167", "H -0.177 2.751 1.597", "H 0.777 3.410 0.224", "H -0.254 0.381 -3.567", "H -0.096 -0.333 -4.957", "H 1.948 -0.248 3.416", "H 2.438 -0.194 1.934", "H 1.063 -1.860 2.087", "H -0.287 -1.511 1.418"], "the products' complex": ["O 0.405 -0.695 -2.506", "In 0.229 -0.681 -0.434", "O -0.091 -2.546 0.428", "O -1.206 0.758 0.017", "As -3.716 -1.915 -1.034", "O 1.295 1.341 2.798", "O -1.414 0.565 2.723", "O 1.968 0.038 0.476", "O 3.318 1.844 -0.955", "O -0.481 2.988 -1.417", "O -1.047 -2.199 2.896", "O 1.470 1.744 -3.040", "H 1.109 0.827 -2.911", "H -0.776 -3.012 -0.077", "H 2.854 1.149 -0.405", "H -3.845 -0.432 -1.374", "H -3.212 -1.633 0.376", "H -2.308 -2.009 -1.610", "H 1.574 0.882 1.968", "H -1.312 -0.406 2.853", "H -1.400 0.672 1.736", "H -0.770 2.208 -0.881", "H 2.545 -0.705 0.713", "H -2.057 0.452 -0.339", "H 0.341 1.114 2.871", "H 0.193 2.613 -2.027", "H 4.183 1.463 -1.165", "H -0.332 -2.440 3.504", "H -0.674 -2.359 1.980", "H 2.194 1.808 -2.375", "H 0.962 -1.437 -2.788"], "saddle 3": ["O -1.081 1.356 -3.343", "In -1.059 0.375 -1.406", "O -2.466 1.785 -0.618", "O -1.565 -1.427 -2.442", "As 1.487 0.718 -0.729", "O -1.376 -0.790 0.456", "O 0.580 -2.946 -2.203", "O 1.555 -0.037 3.519", "O 2.434 -1.294 1.325", "O 0.374 -2.763 0.574", "O -1.013 3.147 1.116", "O -0.803 0.740 2.533", "H -0.807 2.278 -3.225", "H -2.744 2.362 -1.344", "H -1.692 -1.211 -3.378", "H 0.683 0.309 3.167", "H 2.314 0.757 -1.992", "H 1.673 2.155 -0.305", "H -0.329 -2.040 0.564", "H 1.331 -2.403 -2.484", "H -0.231 -2.358 -2.340", "H 2.083 0.751 3.717", "H -0.150 3.264 0.691", "H 2.159 -0.854 2.182", "H 2.160 -0.357 0.431", "H 1.682 -1.931 1.096", "H 0.527 -2.930 -0.386", "H -2.292 -1.102 0.503", "H -1.574 2.672 0.424", "H -0.823 1.639 2.133", "H -1.038 0.135 1.763"], "intermediate 2": ["O 0.019 -0.879 -2.786", "In -0.144 0.274 -1.043", "O 0.188 2.342 -1.210", "O -2.278 0.437 -0.973", "As 2.784 0.073 -0.736", "O -0.123 -0.721 0.815", "O -2.853 2.344 0.897", "O 1.187 -3.031 0.756", "O -3.012 -1.302 0.886", "O 1.257 -3.203 -2.057", "O -0.185 3.172 1.328", "O 0.921 0.935 2.607", "H 0.666 -0.457 -3.373", "H 1.115 2.491 -1.451", "H -2.672 0.521 -1.854", "H 0.578 -3.694 1.112", "H 3.639 -0.047 -1.979", "H 3.556 1.202 -0.088", "H 1.249 -3.180 -1.075", "H -1.955 2.672 1.125", "H -2.684 1.673 0.187", "H 0.683 -2.164 0.803", "H 0.213 2.439 1.851", "H -2.854 -0.660 0.135", "H 3.415 -1.062 0.038", "H -3.501 -0.793 1.549", "H 0.803 -2.361 -2.326", "H -1.046 -0.947 1.041", "H 0.001 2.916 0.382", "H 0.512 0.275 1.970", "H 0.522 0.738 3.467"], "saddle 4": ["O 0.256 -0.427 -2.623", "In 0.062 0.317 -0.685", "O -2.026 0.196 -0.383", "O 0.574 2.310 -0.370", "As 3.358 0.083 -1.232", "O 0.704 -0.821 0.945", "O -2.938 2.594 0.589", "O 1.450 -2.811 -2.562", "O -2.999 -0.722 1.922", "O 0.424 -3.393 0.006", "O -0.518 2.844 2.068", "O -0.621 0.228 3.061", "H -0.629 -0.531 -3.007", "H -2.463 -0.158 -1.172", "H 0.097 2.866 -1.006", "H 1.012 -1.911 -2.614", "H 4.472 0.634 -0.355", "H 4.050 -1.251 -1.477", "H 0.506 -2.489 0.401", "H -2.176 2.797 1.174", "H -2.668 1.738 0.172", "H 2.390 -2.613 -2.431", "H -0.553 1.949 2.480", "H -2.673 -0.407 1.029", "H 3.887 0.723 -2.507", "H -3.786 -0.187 2.101", "H 0.790 -3.276 -0.899", "H 1.667 -0.732 1.024", "H -0.067 2.689 1.196", "H -0.059 -0.168 2.343", "H -1.524 -0.072 2.811"]}, "notes_on_the_results": {"doubts": ["For saddle 4: the surface is so flat that the vibrations don't confirm it as a saddle."]}, "run_times": ["search by a learned potential (OrbMol-v2) plus a model of solvation (31 atoms): 614 s on 32 vCPUs (AMD EPYC).", "convergence of saddles, with the descents to their ends, by B3LYP-D4 in C-PCM water, in PySCF, 7 runs (31 atoms): 355 to 1,903 s each on 16 vCPUs (AMD EPYC, Intel Xeon).", "relaxation of the lowest candidates by B3LYP-D4 in C-PCM water, in PySCF, 5 runs (31 atoms): 503 to 945 s each on 16 vCPUs (AMD EPYC).", "search by a learned potential (OrbMol-v2) plus a model of solvation, 5 runs (11 to 31 atoms): 110 to 1,217 s each on 16 vCPUs (AMD EPYC, Intel Xeon).", "vibrations by B3LYP-D4 in C-PCM water, in PySCF, 8 runs (31 atoms): 815 to 1,070 s each on 32 vCPUs (AMD EPYC, Intel Xeon).", "def2-TZVPD single points in PySCF, in four functionals in SMD water, and in ωB97M-V also in C-PCM and a vacuum, 12 runs (31 atoms): 795 to 1,247 s each on 8 vCPUs (AMD EPYC, Intel Xeon).", "relaxation of the lowest candidates by B3LYP-D4 in C-PCM water, in PySCF, 5 runs (3 to 20 atoms): 17 to 267 s each on 4 vCPUs (AMD EPYC, Intel Xeon).", "vibrations by B3LYP-D4 in C-PCM water, in PySCF, 4 runs (3 to 11 atoms): 7 to 252 s each on 4 vCPUs (AMD EPYC).", "vibrations by B3LYP-D4 in C-PCM water, in PySCF (20 atoms): 323 s on 16 vCPUs (AMD EPYC).", "search by a learned potential (OrbMol-v2) plus a model of solvation, 3 runs (3 to 10 atoms): 10 to 211 s each on 4 vCPUs (AMD EPYC).", "def2-TZVPD single points in PySCF, in four functionals in SMD water, and in ωB97M-V also in C-PCM and a vacuum, 5 runs (3 to 20 atoms): 18 to 290 s each on 4 vCPUs (AMD EPYC)."]}